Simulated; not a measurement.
{"formula": "Cu6AgGa", "space_group": "P-6m2", "property": "relaxed structure and formation energy", "method": {"name": "r²SCAN", "program": "dft", "known_error": "On alloys and other crystals with few anions or none in our tests, it missed measured formation enthalpies by 0.05 eV per atom and volumes by 1.5% on average. Its competing phases and elements may have used any of our builds. Put on one zero, their energies agreed within 0.13 meV per atom in nine of ten, but about one magnetic run in fifty ended in another state."}, "notes": ["A learned potential took the relaxation's first steps, and DFT finished it. No distortion of lower symmetry was looked for, except any that an order of spins or orbitals brings, so the crystal may be unstable against one.", "The hull is built from a list of measured and predicted phases of these elements, in the same method. Most of those were relaxed by a learned potential and then loosely by DFT, which in a few left the potential's cell as it was.", "In our tests the cohesive energies of 22 transition metals missed by 0.4 eV per atom on average, and a compound carries its elements' errors in proportion.", "The states at the Fermi level are averaged over about 0.1 eV.", "A label such as Cu1 counts that element's sites, in the structure's order.", "The formation energy is relative to fcc Cu, fcc Ag and α-Ga.", "Our list of phases has no other structure of this formula, so none was compared."], "structure": {"cell": {"a": 5.228, "c": 4.244}, "sites": [["Cu", "3j", 0.5016, 0.4984, 0], ["Cu", "3k", 0.827, 0.173, 0.5], ["Ag", "1a", 0, 0, 0], ["Ga", "1d", "1/3", "2/3", 0.5]], "relaxed_in": "r²SCAN", "before_relaxation": {"source": "a calculated one from the Alexandria database", "space_group": "P-6m2", "cell": {"a": 5.281, "c": 4.333}, "sites": [["Cu", "3j", 0.5012, 0.4988, 0], ["Cu", "3k", 0.8275, 0.1725, 0.5], ["Ag", "1a", 0, 0, 0], ["Ga", "1d", "1/3", "2/3", 0.5]]}}, "values": {"formation_energy_eV_per_atom": -0.005, "energy_above_hull_meV_per_atom": 51, "cohesive_energy_eV_per_atom": 3.64, "band_gap_eV": 0.0, "states_at_fermi_level_per_eV_per_atom": 0.24, "unenhanced_sommerfeld_coefficient_mJ_per_K2_per_mol_of_atoms": 0.57, "density_g_per_cm3": 9.24, "volume_Å3_per_atom": 12.56, "magnetic_order": "none", "dimensions_of_bonding": 3, "is_polar": false, "nearest_neighbours_Å": {"Cu–Cu": 2.51, "Cu–Ag": 2.61, "Cu–Ga": 2.61}, "neighbours": {"Cu1": "8 Cu (4 at 2.58, 2 at 2.59 and 2 at 2.64 Å), 2 Ga at 2.61 Å and 2 Ag at 2.61 Å [anticuboctahedron]", "Cu2": "8 Cu (2 at 2.51, 4 at 2.58 and 2 at 2.71 Å), 2 Ga at 2.61 Å and 2 Ag at 2.64 Å [anticuboctahedron]", "Ag": "12 Cu (6 at 2.61 and 6 at 2.64 Å) [anticuboctahedron]", "Ga": "12 Cu at 2.61 Å [anticuboctahedron]"}, "shortest_distances_of_other_pairs_Å": {"Ag–Ga": 3.69}, "lowest_mixture_of_other_formulas": [{"formula": "Cu5Ga", "space_group": "P-62m", "share_of_atoms": 0.75, "formation_energy_eV_per_atom": -0.075, "structure_is_by_analogy": true}, {"formula": "Ag", "share_of_atoms": 0.125}, {"formula": "Cu", "share_of_atoms": 0.125}], "energy_above_that_mixture_meV_per_atom": 51}, "notes_on_the_results": {"notes": ["No lower state came from starting with parallel spins."]}, "run_times": {"relaxation_and_ground_state": ["The learned potential PET-MAD, first guess at the structure, which DFT may not use (8 atoms): 9 s on 4 vCPUs (Intel Xeon).", "r²SCAN single point, 5 runs (8 atoms): from 9 s (392 k-points, light settings) to 18 s (1,200 k-points) on 4 vCPUs (AMD EPYC), summing to 74 s.", "r²SCAN relaxation (8 atoms, 441 k-points, 5 steps): 21 s on 4 vCPUs (AMD EPYC).", "r²SCAN relaxation (8 atoms, 1,200 k-points, 5 steps): 13 s on 16 vCPUs (AMD EPYC).", "r²SCAN single point with band energies (8 atoms, 576 k-points, bands at 209 k-points): 51 s on 4 vCPUs (AMD EPYC).", "Together these used 14 vCPU-minutes."]}}